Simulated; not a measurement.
{"formula": "CsWF7", "space_group": "Pa-3", "property": "lattice thermal conductivity", "of": {"temperature_K": 600}, "method": {"name": "the phonons' Boltzmann equation with three-phonon, four-phonon and isotope scattering, and wave-like tunnelling between branches, on forces from r²SCAN", "program": "The DFT code, phono3py 4.13 and FourPhonon 1.3, with our own scripts for the force constants", "known_error": "In our tests near 300 K, some in PBEsol, crystals that were too anharmonic for this method or had imaginary modes came out at 0.3 to 4 times the measured value."}, "notes": ["The crystal is taken as perfectly ordered, and any mixing of its elements on one kind of site, as in a solid solution, would usually lower the conductivity, and greatly if their masses differ widely.", "An element's sites are numbered in the order in which the structure lists them.", "Wavevectors q are in the reciprocal axes of the conventional cell.", "The values leave out spin–orbit coupling.", "The remaining notes are on the crystal's structure and ground state.", "The gap of a halide in r²SCAN is typically 25 to 35% too narrow, by our tests."], "caution": "Some of these results are doubtful; see the notes after them.", "structure": {"cell": {"a": 10.633}, "sites": [["Cs", "4a", 0, 0, 0], ["Cs", "4b", 0.5, 0.5, 0.5], ["W", "8c", 0.223, 0.223, 0.223], ["F", "8c", 0.3251, 0.3251, 0.3251], ["F", "24d", 0.0685, 0.1364, 0.2552], ["F", "24d", 0.1162, 0.1441, 0.7683]], "relaxed_in": "r²SCAN", "starting_structure": "a calculated one from the Materials Project"}, "values": {"conductivity_W_per_m_K": null}, "ground_state": {"method": "r²SCAN", "program": "dft", "energy_above_hull_meV_per_atom": 0, "magnetic_order": "none"}, "notes_on_the_results": {"notes": ["The conductivity isn't settled, since at 600 K the calculated widths of its phonons are on average 56.1% of their frequencies, counting none as over 100%, and we trust this perturbation theory only up to 8%. Without four-phonon scattering, whose calculated rates are unsure once they are so high, the mean width would be 17.3%. The fitted force constants give no imaginary phonon.", "The solution itself came to 1.20 W/(m K), as a mean over directions. That and the figures below may be far off, and count as no values. In our tests, crystals that were too anharmonic mostly came out at 0.4 to 0.9 times their measured conductivities, but CuI at 4 times. The force constants were fitted to the forces in 20 randomly displaced supercells, with Born charges found by perturbation theory with r²SCAN.", "The heat capacity is 2.33 MJ/(m³ K). In displacements as large as classical thermal motion's, the cubic forces are 23% of the harmonic ones. The strongest bonds set that figure, which says little of a loosely held atom. Over all the modes, most of which carry little heat, the phonons' widths are on average 56.1% of their frequencies, and would be 17.3% without four-phonon scattering. Four-phonon collisions make 69% of the scattering of those that carry the heat.", "Half of the heat is carried by phonons below 16 cm⁻¹, and nine tenths below 610, in a spectrum that reaches 697 and whose widest gap runs from 104 to 275. Half is carried by free paths of over 0.66 nm, in modes that hold 0.28% of the heat capacity. Half is carried by phonons that are faster than 1.2 km/s, and half by those that live longer than 0.54 ps. These medians follow whichever modes still carry the heat, so more scattering can raise them.", "By frequency, in steps of 100 cm⁻¹ from zero, the shares of the heat are 83, 0, 0, 4, 0, 1 and 10%. By branch, counted from the lowest at each wavevector, the first 6 carry 22, 24, 23, 1, 4 and 1%, and the other 210 together 25%.", "These are the 8 modes with the largest shares of the heat on this mesh of 125 wavevectors, each with its number of equivalent wavevectors, its frequency, speed and lifetime, and their joint share: branch 2 at q = (1/5, 0, 0), ×6, 9 cm⁻¹, 1.4 km/s, 2.7 ps, 13.4%; branch 3 at q = (1/5, 1/5, 0), ×12, 19 cm⁻¹, 1.9 km/s, 0.54 ps, 9.0%; branch 3 at q = (1/5, 0, 0), ×6, 13 cm⁻¹, 2.0 km/s, 0.85 ps, 8.8%; branch 1 at q = (1/5, 1/5, 0), ×12, 8 cm⁻¹, 0.86 km/s, 1.7 ps, 5.9%; branch 2 at q = (1/5, 1/5, 0), ×12, 12 cm⁻¹, 1.2 km/s, 0.62 ps, 4.4%; branch 1 at q = (1/5, 0, 0), ×6, 8 cm⁻¹, 1.3 km/s, 1.0 ps, 4.3%; branch 1 at q = (2/5, 0, 1/5), ×12, 14 cm⁻¹, 1.2 km/s, 0.70 ps, 3.6%; branch 2 at q = (2/5, 0, 0), ×6, 17 cm⁻¹, 1.2 km/s, 0.81 ps, 2.2%. The modes nearest Γ also stand for the longer waves that the mesh misses, so their shares, and those of the lowest frequencies, depend on the mesh. The four-phonon rates are sampled at random, so the lifetime and share of a mode that is scattered mostly that way can be far off.", "It would be 4% higher without four-phonon scattering, the same with one isotope of each element, and the same by relaxation times. Tunnelling between modes gives 99% of it, or 1.2 W/(m K), which is left out of the shares of the heat above. In grains of 100 nm, whose walls scatter every phonon, it is 1.20 W/(m K), or 100% as much. That includes 1.2 W/(m K) of tunnelling, which was calculated again with the walls' scattering added to the modes' widths. Of the heat in those grains, tunnelling aside, half is carried below 16 cm⁻¹ and nine tenths below 612, and the lowest three branches carry 69%. Tunnelling isn't calculated again for the mean values without four-phonon scattering and with one isotope of each element, but is held at 1.2 W/(m K).", "By the fitted force constants, the lowest optical mode at Γ is 24 cm⁻¹, with 41% of its kinetic energy on W, 35% on F (16% on F3 and 12% on F2) and 24% on Cs (20% on Cs1); and the lowest mode of the waves that double the cell, at X, is 19 cm⁻¹, moving the atoms mostly across the wavevector, with 42% of its kinetic energy on W, 34% on F (16% on F3 and 11% on F2) and 23% on Cs (13% on Cs1). Under 40 cm⁻¹ the fit can be off by tens of cm⁻¹, and can hide a weak instability. A mode can be low because its atoms are heavy, so these shares needn't show which atom is held most loosely.", "At 600 K its phonons are strongly damped. Heat then also shifts their frequencies, which is left out, and can change the value by a third or more.", "A separate calculation of its harmonic spectrum, by frozen waves, found no imaginary mode at its own wavevectors."]}, "run_times": {"this_property": ["Drawing of randomly displaced supercells: 5 s on 4 vCPUs (AMD EPYC).", "r²SCAN single point, 24 runs: from 23 s (216 atoms, 2 k-points) to 2.9 min (360 atoms, 1 k-point) on 16 vCPUs, summing to 33 min.", "r²SCAN DFPT permittivity and Born charges with their ground state (72 atoms, 3×3×3 k-mesh, further k-points of its own for the field's response): 80 s on 16 vCPUs (Intel Xeon).", "phono3py and FourPhonon, phonon Boltzmann transport with three-phonon scattering and randomly sampled four-phonon processes, after a fit of force constants to given forces (72 atoms, 125 three-phonon q-points): 7.5 min on 32 vCPUs (Intel Xeon).", "Together these used 13 vCPU-hours."]}}